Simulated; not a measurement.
{"formula": "Pd2Pt", "space_group": "I4/mmm", "property": "magnetic moments under pressure", "method": {"name": "r²SCAN, from cells of slightly less and more volume with the shape and atoms relaxed, at 0 K", "program": "dft", "known_error": "In our tests of r²SCAN on three strongly magnetic metals, the net moment's fall with pressure was within 12% of the measured one in two of them, but three times too small in YFe₂, and in 29 crystals whose d ln m/d ln V was 1 or more, another meta-GGA found no magnetic order in half, and typically differed by a factor of two in the rest."}, "notes": ["The values leave out spin–orbit coupling.", "The remaining notes are on the crystal's structure and ground state.", "The magnetic orders were compared without spin–orbit coupling, which is strong on Pt, and can change which is lowest."], "caution": "The crystal's structure or ground state is in some doubt; see the notes after the results.", "values": {"log_moment_slope_with_log_volume": 1.39, "hydrostatic_bulk_modulus_GPa": 209}, "structure": {"cell": {"a": 2.763, "c": 11.838}, "sites": [["Pd", "4e", 0, 0, 0.3333], ["Pt", "2a", 0, 0, 0]], "relaxed_in": "r²SCAN", "starting_structure": "a calculated one from the Alexandria database"}, "ground_state": {"method": "r²SCAN", "program": "dft", "energy_above_hull_meV_per_atom": 12, "magnetic_order": "ferromagnetic"}, "notes_on_the_results": {"notes": ["With 2% less and more volume (steps of 0.02 in ln V), and the shape and atoms relaxed, in the same magnetic order, the pressure changes by +4.41 and −3.96 GPa, which is a bulk modulus of 209 GPa. Each 1% of volume changes a by 0.31% and c by 0.38%.", "The integral of the spin density's size, which is 0.47 μB per atom, changes by −3.24% when squeezed and by +2.33% when stretched, so d ln m/d ln V is 1.39. The net moment changes by −0.038 and +0.026 μB per formula unit.", "The remaining notes are on the crystal's structure and ground state.", "DFT often gives a metal weak moments that the real one lacks, so this one's may not be real.", "Spin–orbit coupling takes the ground state's largest spin moment from 0.43 to 0.27 μB."]}, "run_times": {"this_property": ["r²SCAN relaxation in a fixed cell, 7 runs (3 atoms, 4,608 k-points, spin-polarised): from 10 s (1 step) to 15 s (3 steps) on 16 vCPUs (AMD EPYC), summing to 85 s."]}}